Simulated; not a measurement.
{"formula": "C9H24Al2N2", "space_group": "P2/c", "property": "effective masses", "method": {"name": "r²SCAN+rVV10 without spin–orbit coupling or phonons, as the bare bands' conductivity masses, averaged over each edge's carriers at 300 K", "program": "The DFT code and BoltzTraP2 26.3.1"}, "notes": ["A carrier's mass is the harmonic mean over directions.", "The distance to the next band is the least at one k-point, among the states within 0.1 eV of the edge.", "Values are capped at 50 mₑ. A heavier mass is only rough, and the interpolation's noise can make it far too light.", "Coordinates of k are in the reciprocal axes of the conventional cell.", "The remaining notes are on the crystal's structure and ground state.", "In a crystal of molecules, the gap in r²SCAN+rVV10 was typically 35 to 45% narrower than by G₀W₀ in our tests."], "caution": "Some of these results are doubtful; see the notes after them.", "values": {"electron_mass_mₑ": 0.78, "electron_masses_by_direction_mₑ": {"along b": 0.7, "at 15° from a": 0.71, "at 15° from the normal to the ab plane": 0.99}, "electron_density_of_states_mass_mₑ": 0.77, "effective_density_of_conduction_states_at_300_K_per_cm3": 1.7e+19, "conduction_bottom_at": "Γ", "distance_to_the_next_conduction_band_eV": 0.47, "hole_mass_mₑ": 16, "hole_masses_by_direction_mₑ": {"along c": 11, "along b": 14, "normal to the bc plane": "over 50"}, "hole_density_of_states_mass_mₑ": 17, "effective_density_of_valence_states_at_300_K_per_cm3": 1.7e+21, "valence_top_at": "near k = (0.2, 0, 0.36)", "distance_to_the_next_valence_band_eV": 0.0}, "structure": {"cell": {"a": 7.598, "b": 7.19, "c": 12.596, "beta": 114.47}, "sites": [["N", "4g", 0.1711, 0.1931, 0.2926], ["H", "4g", 0.0015, 0.0178, 0.8214], ["H", "4g", 0.1652, 0.3259, 0.8196], ["H", "4g", 0.1597, 0.2803, 0.6159], ["H", "4g", 0.1783, 0.0757, 0.5451], ["H", "4g", 0.2214, 0.2166, 0.1412], ["H", "4g", 0.2045, 0.2979, 0.9667], ["H", "4g", 0.2664, 0.4217, 0.2245], ["H", "4g", 0.3465, -0.0031, 0.4163], ["H", "4g", 0.3765, 0.2296, 0.6037], ["H", "4g", 0.3621, 0.0104, 0.7793], ["H", "4g", 0.3847, 0.3982, 0.9316], ["H", "4g", 0.4728, 0.175, 0.3783], ["Al", "4g", 0.1187, 0.3595, 0.4067], ["C", "2e", 0, 0.0704, 0.25], ["C", "4g", 0.165, 0.3063, 0.1906], ["C", "4g", 0.2188, 0.2233, 0.5569], ["C", "4g", 0.2281, 0.3921, 0.9055], ["C", "4g", 0.3492, 0.0811, 0.3451]], "relaxed_in": "r²SCAN+rVV10", "starting_structure": "a measured one from the Crystallography Open Database"}, "ground_state": {"method": "r²SCAN+rVV10", "program": "dft", "energy_above_hull_meV_per_atom": 227, "magnetic_order": "none"}, "notes_on_the_results": {"notes": ["Holes, whose edge lies at a point near k = (0.2, 0, 0.36): 10.7 mₑ along c, 13.7 along b and 60 normal to the bc plane, with a harmonic mean of 16.4. Their density-of-states mass, with all bands and valleys, is 16.7 mₑ. At the edge's own wavevector, the next band lies 0.04 eV lower. Among the states within 0.1 eV of the edge, that vertical distance falls to zero.", "The remaining notes are on the crystal's structure and ground state.", "Its volume ends 7% smaller than in the measured structure from which it began. The calculation leaves out thermal and zero-point expansion."], "on_the_method": {"known_error": "We have no test on crystals of molecules or on bands as narrow as its holes', whose masses depend strongly on the functional, and whose real carriers often hop as small polarons."}}, "run_times": {"this_property": ["r²SCAN+rVV10 single point with band energies, 7 runs (74 atoms, 18 k-points): from 7 s (bands at 1 k-point) to 66 s (bands at 320 k-points) on 16 vCPUs, summing to 3.3 min.", "BoltzTraP2, band interpolation and Boltzmann transport (74 atoms, 10 bands, 499 irreducible k-points): 14 s on 4 vCPUs (AMD EPYC).", "Together these used 54 vCPU-minutes."]}}